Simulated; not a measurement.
{"formula": "Cs2TlCl3", "space_group": "R-3c", "property": "band gap", "method": {"name": "HSE06, without phonons or spin–orbit coupling, but for the values that name the coupling", "program": "dft", "known_error": "In our tests on ten halides of Tl or Pb, HSE06 without spin–orbit coupling missed the measured gap by 0.3 eV on average, either way."}, "notes": ["The change that spin–orbit coupling makes to the gap is from HSE06 made self-consistent with it.", "In our tests on five halides of Tl or Pb, HSE06's gap with the coupling was 0.4 to 1.0 eV narrower than the measured one.", "Coordinates of k are in the reciprocal axes of the conventional cell."], "structure": {"cell": {"a": 7.936, "c": 24.843}, "sites": [["Cs", "12c", 0, 0, 0.1715], ["Tl", "6b", 0, 0, 0], ["Cl", "18e", 0.3614, 0, 0.25]], "relaxed_in": "r²SCAN+rVV10", "starting_structure": "a calculated one from the Alexandria database"}, "values": {"band_gap_eV": 4.52, "gap_type": "indirect", "valence_top_at": "Γ", "conduction_bottom_at": "zone-boundary point k = (0, 0.5, 1)", "least_direct_gap_eV": 4.61, "least_direct_gap_at": "Γ", "band_gap_with_spin_orbit_eV": 3.94, "gap_type_with_spin_orbit": "direct, or nearly so", "least_direct_gap_with_spin_orbit_eV": 3.94}, "ground_state": {"method": "r²SCAN+rVV10", "program": "dft", "energy_above_hull_meV_per_atom": 70, "band_gap_eV": 3.94, "band_gap_with_spin_orbit_eV": 3.35, "magnetic_order": "none"}, "run_times": {"this_property": ["HSE06 single point (12 atoms, 16 k-points): 13 s on 16 vCPUs (Intel Xeon).", "HSE06+SOC single point (12 atoms, 16 k-points): 70 s on 16 vCPUs (Intel Xeon).", "Together these used 22 vCPU-minutes."]}}